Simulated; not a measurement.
{"formula": "Mn5Si3O12", "space_group": "I4_1/a", "property": "a calculation that gave no result", "of": {"calculation": "magnetocrystalline anisotropy", "settings": {"functional": "r2SCAN", "self-consistent": false}}, "method": {"name": "magnetocrystalline anisotropy, for the crystal as relaxed in r²SCAN+U (U = 1.7 eV on Mn)", "program": "dft"}, "notes": ["The remaining notes are on the crystal's structure and ground state.", "The measured crystal that matches it was made under high pressure, and may be only metastable at normal pressure.", "In our tests on oxides of divalent Mn or Ni, the gap in r²SCAN with a U was mostly too narrow, by up to 1.8 eV.", "r²SCAN+U can choose the wrong magnetic order, or give one to a crystal that really has none.", "With a U, an order of the d orbitals can distort a crystal far more than it really does."], "caution": "The crystal's structure or ground state is in some doubt; see the notes after the results.", "structure": {"origin_choice": 2, "cell": {"a": 11.811, "c": 11.895}, "sites": [["Mn", "8c", 0, 0, 0], ["Mn", "8d", 0, 0, 0.5], ["Mn", "8e", 0, 0.25, 0.3722], ["Mn", "16f", 0.126, 0.0019, 0.7512], ["Si", "4a", 0, 0.25, 0.125], ["Si", "4b", 0, 0.25, 0.625], ["Si", "16f", 0.1244, 0.4956, 0.7598], ["O", "16f", 0.035, 0.0495, 0.33], ["O", "16f", 0.0362, 0.4421, 0.8535], ["O", "16f", 0.0466, 0.153, 0.0385], ["O", "16f", 0.0532, 0.3426, 0.5354], ["O", "16f", 0.1485, 0.0409, 0.5444], ["O", "16f", 0.1677, 0.4676, 0.0624]], "relaxed_in": "r²SCAN+U (U = 1.7 eV on Mn)", "starting_structure": "a measured one from the Crystallography Open Database"}, "ground_state": {"method": "r²SCAN+U", "program": "dft", "energy_above_hull_meV_per_atom": 40, "magnetic_order": "ferromagnetic", "kind_of_order_is_decided_in_this_method": false}, "notes_on_the_results": {"notes": ["The anisotropy is not settled, since the spins' response to spin–orbit coupling comes out unstable. An unstable response may be the method's fault, or the calculated collinear order may be no minimum.", "The remaining notes are on the crystal's structure and ground state.", "The crystal's relaxation began in space group Ia-3d with 80 atoms in the primitive cell, and didn't keep that symmetry.", "The magnetic order is undecided, since the lowest states are too close to rank with confidence.", "The gap depends on the order: in r²SCAN+U and on the same k-points, another state, with opposed spins and no net moment, has a gap that is 0.17 eV wider."]}, "run_times": {"this_calculation": ["r²SCAN single point with force-theorem magnetic anisotropy, stopped by an error, 3 runs (80 atoms, 16 k-points, spin-polarised): 3.1 to 8.3 min each on 16 vCPUs, summing to 16 min."]}}